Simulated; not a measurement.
{"formula": "Ti4CrIr3", "space_group": "P4/mmm", "property": "relaxed structure and formation energy", "method": {"name": "r²SCAN", "program": "dft", "known_error": "On magnetic metals in our tests, it missed measured formation enthalpies by 0.08 eV per atom and volumes by 2% on average. Its competing phases and elements may have used any of our builds. Put on one zero, their energies agreed within 0.13 meV per atom in nine of ten, but about one magnetic run in fifty ended in another state."}, "notes": ["A learned potential took the relaxation's first steps, and DFT finished it. No distortion of lower symmetry was looked for, except any that an order of spins or orbitals brings, so the crystal may be unstable against one.", "The values with spin–orbit coupling rest on a further run, with no atom moved and the spins started along c. All the others leave it out.", "The hull is built from a list of measured and predicted phases of these elements, in the same method. Most of those were relaxed by a learned potential and then loosely by DFT, which in a few left the potential's cell as it was.", "In our tests the cohesive energies of 22 transition metals missed by 0.4 eV per atom on average, and a compound carries its elements' errors in proportion.", "The states at the Fermi level are averaged over about 0.1 eV.", "A label such as Ti1 counts that element's sites, in the structure's order.", "The formation energy is relative to ω-Ti (lower in r²SCAN than its usual form), antiferromagnetic bcc Cr and fcc Ir.", "Our list of phases has no other structure of this formula, so none was compared.", "r²SCAN puts the magnetic metals Cr, Fe and Co too low in energy beside many of their compounds, so one that has been made can seem unstable, most of all where that element is among its competing phases. In our tests, the formation energies of CoSb, Co₂P, Zr₂Co, HfCo₂, FeGe, FeSi and Cr₃Si lay about 0.1 to 0.2 eV per atom above measured ones, but those of Pt's alloys with Cr or Fe (CrPt₃, FePt, FePt₃ and Fe₃Pt) lay about as far below.", "r²SCAN can give a metal moments that are too large, or that the real one lacks, and can choose the wrong order."], "caution": "Some of these results are doubtful; see the notes after them.", "values": {"formation_energy_eV_per_atom": -0.712, "energy_above_hull_meV_per_atom": 76, "cohesive_energy_eV_per_atom": 6.16, "band_gap_eV": 0.0, "states_at_fermi_level_per_eV_per_atom": 0.79, "unenhanced_sommerfeld_coefficient_mJ_per_K2_per_mol_of_atoms": 1.87, "density_g_per_cm3": 11.66, "volume_Å3_per_atom": 14.59, "magnetic_order": "ferrimagnetic", "kind_of_order_is_decided_in_this_method": false, "net_moment_μB_per_formula_unit": 0.18, "formation_energy_with_spin_orbit_eV_per_atom": -0.709, "band_gap_with_spin_orbit_eV": 0.0, "states_at_fermi_level_with_spin_orbit_per_eV_per_atom": 0.78, "dimensions_of_bonding": 3, "is_polar": false, "nearest_neighbours_Å": {"Ti–Cr": 2.61, "Ti–Ir": 2.65}, "neighbours": {"Ti1": "4 Cr at 2.61 Å, 4 Ir at 2.73 Å and 6 Ti (1 at 2.85, 4 at 3.09 and 1 at 3.12 Å)", "Ti2": "8 Ir (4 at 2.65 and 4 at 2.68 Å) and 6 Ti (4 at 3.09, 1 at 3.10 and 1 at 3.12 Å)", "Cr": "8 Ti at 2.61 Å and 2 Ir at 3.06 Å", "Ir1": "8 Ti at 2.68 Å and 6 Ir (2 at 3.04 and 4 at 3.09 Å)", "Ir2": "8 Ti (4 at 2.65 and 4 at 2.73 Å), 5 Ir (1 at 3.04 and 4 at 3.09 Å) and 1 Cr at 3.06 Å"}, "shortest_distances_of_other_pairs_Å": {"Cr–Cr": 3.09}, "lowest_mixture_of_other_formulas": [{"formula": "Ti3CrIr2", "space_group": "Cmmm", "share_of_atoms": 0.75, "formation_energy_eV_per_atom": -0.731, "structure_is_by_analogy": true}, {"formula": "TiIr", "space_group": "Cmmm", "share_of_atoms": 0.25, "formation_energy_eV_per_atom": -0.957, "structure_is_from": "OQMD"}], "energy_above_that_mixture_meV_per_atom": 76}, "structure": {"cell": {"a": 3.094, "c": 12.198}, "sites": [["Ti", "2g", 0, 0, 0.1168], ["Ti", "2g", 0, 0, 0.3728], ["Cr", "1c", 0.5, 0.5, 0], ["Ir", "1d", 0.5, 0.5, 0.5], ["Ir", "2h", 0.5, 0.5, 0.2507]], "relaxed_in": "r²SCAN", "before_relaxation": {"source": "a calculated one from the Alexandria database", "space_group": "P4/mmm", "cell": {"a": 3.116, "c": 12.18}, "sites": [["Ti", "2g", 0, 0, 0.1163], ["Ti", "2g", 0, 0, 0.3726], ["Cr", "1c", 0.5, 0.5, 0], ["Ir", "1d", 0.5, 0.5, 0.5], ["Ir", "2h", 0.5, 0.5, 0.2505]]}}, "notes_on_the_results": {"notes": ["The magnetic order is undecided, since the lowest states are too close to rank with confidence."]}, "run_times": {"relaxation_and_ground_state": ["The learned potential PET-OMat, first guess at the structure, which DFT may not use (8 atoms): 11 s on 4 vCPUs (AMD EPYC).", "r²SCAN single point, 10 runs: from 10 s (8 atoms, 72 k-points, spin-polarised) to 72 s (16 atoms, 162 k-points, spin-polarised, light settings) on 4 vCPUs, summing to 5.1 min.", "r²SCAN single point, 3 runs (spin-polarised): from 26 s (16 atoms, 392 k-points) to 59 s (32 atoms, 128 k-points, light settings) on 16 vCPUs (AMD EPYC), summing to 1.9 min.", "r²SCAN relaxation, 3 runs (spin-polarised): from 13 s (8 atoms, 256 k-points, 7 steps) to 36 s (16 atoms, 392 k-points, 4 steps) on 16 vCPUs (AMD EPYC), summing to 65 s.", "r²SCAN single point, 5 runs (spin-polarised, light settings): from 29 s (8 atoms, 324 k-points) to 64 s (16 atoms, 200 k-points) on 4 vCPUs, summing to 3.9 min.", "r²SCAN single point, 4 runs (spin-polarised, light settings): from 33 s (16 atoms, 216 k-points) to 1.7 min (16 atoms, 200 k-points) on 16 vCPUs (AMD EPYC), summing to 5.5 min.", "r²SCAN single point with band energies (8 atoms, 726 k-points, bands at 198 k-points, spin-polarised): 23 s on 16 vCPUs (AMD EPYC).", "r²SCAN single point with density of states (8 atoms, 200 k-points, 1,600-point k-mesh for the density of states, spin-polarised): 15 s on 16 vCPUs (AMD EPYC).", "r²SCAN+SOC single point with density of states (8 atoms, 200 k-points, 1,600-point k-mesh for the density of states): 41 s on 16 vCPUs (AMD EPYC).", "Together these used 3.2 vCPU-hours."]}}